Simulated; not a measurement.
{"formula": "Cs2TeI6", "space_group": "Fm-3m", "property": "spin–orbit splittings at the band edges", "method": {"name": "r²SCAN with spin–orbit coupling", "program": "dft", "known_error": "In our tests on 11 semiconductors with no atom heavier than tellurium, r²SCAN's split-off energies were typically 5% under the measured ones (in Carrier and Wei, arXiv:cond-mat/0403409), while its gaps are usually too narrow, and its spin splittings have had only one test against measurement (Sakano et al., arXiv:1205.3005)."}, "notes": ["The bands, and so the gap, were made self-consistent with spin–orbit coupling, with no atom moved.", "The crystal has an inversion, which with time reversal keeps every level twofold, so no band's spins are split.", "The remaining notes are on the crystal's structure and ground state.", "The gap of a halide in r²SCAN+rVV10 is typically 25 to 35% too narrow, by our tests.", "With spin–orbit coupling a gap in r²SCAN+rVV10 is usually too narrow, so it needn't be nearer the real one than the gap without."], "structure": {"cell": {"a": 11.683}, "sites": [["Cs", "8c", 0.25, 0.25, 0.25], ["Te", "4a", 0, 0, 0], ["I", "24e", 0.252, 0, 0]], "relaxed_in": "r²SCAN+rVV10", "starting_structure": "a calculated one from the Materials Project"}, "values": {"r²SCAN_gap_without_the_coupling_eV": 1.48, "r²SCAN_gap_with_the_coupling_eV": 1.25, "valence_top_at": "Γ", "conduction_bottom_at": "L", "valence_spin_splitting_meV": 0, "valence_spin_splitting_coefficient_α_eV_Å": 0, "conduction_spin_splitting_meV": 0, "conduction_spin_splitting_coefficient_α_eV_Å": 0}, "measured": ["Measured: band gap 1.5 eV (powder, 300 K, UV-vis absorption).", "Measured: optical gap 1.59 eV (approximate, UV-visible diffuse reflectance).", "Measured: optical gap 1.59 eV (UV-vis reflectance)."], "ground_state": {"method": "r²SCAN+rVV10", "program": "dft", "energy_above_hull_meV_per_atom": 0, "magnetic_order": "none"}, "notes_on_the_results": {"notes": ["Without the coupling, neither edge is a threefold level that lies clear of the other bands, so no split-off energy is given."]}, "run_times": {"this_property": ["r²SCAN single point, 2 runs (9 atoms): 7 s (3×3×3 k-mesh) and 9 s (5×5×5 k-mesh) on 4 vCPUs (Intel Xeon).", "r²SCAN single point with band energies, 3 runs (9 atoms, 3×3×3 k-mesh): from 9 s (bands at 15 k-points) to 11 s (bands at 22 k-points) on 4 vCPUs (Intel Xeon), summing to 30 s.", "r²SCAN+SOC single point with band energies (9 atoms, 3×3×3 k-mesh, with a search for the band edges over many further k-points): 7 s on 16 vCPUs (AMD EPYC).", "Together these used 4.9 vCPU-minutes."]}}